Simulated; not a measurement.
{"formula": "BaI2", "space_group": "Pnma", "property": "relaxed structure and ground state", "method": {"name": "r²SCAN-L", "program": "VASP 6.6.1", "in_general": "The crystal is relaxed with density functional theory in VASP, a plane-wave PAW code, using r²SCAN-L, a meta-GGA functional that takes the density's Laplacian in place of the orbitals' kinetic energy, with spin. DFT starts from a learned potential's guess (PET-MAD or PET-OMat) where that lies near the starting structure, and from the starting structure too where the guess goes far. A few collinear magnetic orders are tried wherever a moment survives, and the relaxation keeps the starting symmetry unless such an order lowers it. All this is at 0 K, for perfectly ordered crystals, without zero-point energy, spin–orbit coupling, a Hubbard U or long-range dispersion forces. VASP gives the energies, forces and stresses, and our own optimiser moves the atoms and the cell, with the stress corrected for the finite cutoff. With moments it converges badly in VASP at these settings. In our tests on 16 small magnets a tenth of its runs failed, and only four crystals had a result after four or more hours on 16 CPUs. Four elements that it doesn't take here converged in it to energies that seem too low by over 0.1 eV per atom, and a compound could do the same.", "caveats": ["Spin–orbit coupling, which is left out, may narrow this gap. In our tests on 207 iodides, pooled over methods from PBE and r²SCAN to hybrids and G₀W₀, it took 0.2 eV off the gap in the median, and up to 0.5.", "In our tests this functional took one or more elements, which it isn't run on, to energies that seem too low by over 0.1 eV per atom. A compound could do the same."]}, "structure": {"cell": {"a": 8.939, "b": 5.34, "c": 10.738}, "sites": [["Ba", "4c", 0.2469, 0.25, 0.1164], ["I", "4c", 0.0239, 0.25, 0.8337], ["I", "4c", 0.1429, 0.25, 0.4282]], "relaxed_in": "r²SCAN-L", "starting_structure": "a measured one from the Crystallography Open Database", "before_relaxation": {"space_group": "Pnma", "cell": {"a": 8.922, "b": 5.304, "c": 10.695}, "sites": [["Ba", "4c", 0.2366, 0.25, 0.1215], ["I", "4c", 0.029, 0.25, 0.8387], ["I", "4c", 0.1393, 0.25, 0.4265]]}}, "values": {"volume_Å3_per_atom": 42.72, "density_g_per_cm3": 5.07, "formation_energy_eV_per_atom": -2.003, "band_gap_eV": 3.68, "least_direct_gap_eV": 3.68, "magnetic_order": "none"}, "measured": ["Measured at an unlisted temperature: a = 8.922 Å, b = 5.304 Å and c = 10.695 Å (Brackett et al., Journal of Physical Chemistry 67, 2132, 1963; COD 1527184). The relaxed volume is 1.3% larger. In the measured cell, the relaxed fractional coordinates put every atom within 0.11 Å of its measured place."], "notes_on_the_results": {"notes": ["Relaxed BaI₂: space group Pnma, 12 atoms in the primitive cell, 42.72 Å³ per atom, 5.07 g/cm³", "Neighbours: Ba has 9 I (7 at 3.47 to 3.64 and 2 at 4.10 Å). I1 has 5 Ba (1 at 3.63, 2 at 3.64 and 2 at 4.10 Å). I2 has 4 Ba (1 at 3.47, 2 at 3.49 and 1 at 3.57 Å).", "Formation energy: −2.003 eV per atom, from bcc Ba (space group Im-3m) and solid I₂ (space group Cmce).", "Magnetism: no moments survive from a start with parallel spins.", "Band gap (r²SCAN-L): 3.68 eV, direct, at Γ. The valence bands are as high at a point near k = (0.33, 0.22, 0), to within 0.01 eV. Spin–orbit coupling, which is left out, may narrow this gap. In our tests on 207 iodides, pooled over methods from PBE and r²SCAN to hybrids and G₀W₀, it took 0.2 eV off the gap in the median, and up to 0.5. Here k is in the reciprocal axes of the conventional cell."]}, "run_times": {"this_calculation": ["VASP, r²SCAN-L single point (12 atoms, 12 k-points, spin-polarised, light settings): 6.3 min on 4 vCPUs (AMD EPYC).", "The learned potential PET-OMat, finite-difference Hessian to precondition DFT's relaxation, 2 runs (12 atoms): 10 to 11 s each on 4 vCPUs (AMD EPYC).", "VASP, r²SCAN-L relaxation, 2 runs (12 atoms, 3 steps): 4.3 min (12 k-points) and 6.7 min (54 k-points) on 16 vCPUs (AMD EPYC).", "VASP, r²SCAN-L single point with band energies (12 atoms, 24 k-points, bands at 72 k-points): 6.3 min on 16 vCPUs (AMD EPYC).", "Together these used 5.0 vCPU-hours."]}}